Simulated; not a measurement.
{"formula": "V6MoCr", "space_group": "Cmmm", "property": "magnetic moments under pressure", "method": {"name": "r²SCAN, from cells of slightly less and more volume with the shape and atoms relaxed, at 0 K", "program": "dft", "known_error": "In our tests of r²SCAN on three strongly magnetic metals, the net moment's fall with pressure was within 12% of the measured one in two of them, but three times too small in YFe₂, and in 29 crystals whose d ln m/d ln V was 1 or more, another meta-GGA found no magnetic order in half, and typically differed by a factor of two in the rest."}, "notes": ["The remaining notes are on the crystal's structure and ground state.", "r²SCAN puts the magnetic metals Cr, Fe and Co too low in energy beside many of their compounds, so one that has been made can seem unstable, most of all where that element is among its competing phases.", "r²SCAN can give a metal moments that are too large, or that the real one lacks, and can choose the wrong order."], "caution": "Some of these results are doubtful; see the notes after them.", "values": {"log_moment_slope_with_log_volume": null, "hydrostatic_bulk_modulus_GPa": null}, "structure": {"cell": {"a": 6.008, "b": 8.62, "c": 4.137}, "sites": [["V", "4e", 0.25, 0.25, 0], ["V", "4h", 0.2523, 0, 0.5], ["V", "4j", 0, 0.2554, 0.5], ["Mo", "2a", 0, 0, 0], ["Cr", "2b", 0.5, 0, 0]], "relaxed_in": "r²SCAN", "starting_structure": "a calculated one from the Alexandria database"}, "ground_state": {"method": "r²SCAN", "program": "dft", "energy_above_hull_meV_per_atom": 35, "magnetic_order": "antiferromagnetic"}, "notes_on_the_results": {"notes": ["Under pressure the cell's shape doesn't follow smoothly, so the numbers that follow may be far off, and don't count as results. With 2% less and more volume (steps of 0.02 in ln V), and the shape and atoms relaxed, in the same magnetic order, the pressure changes by +3.77 and −3.49 GPa, which is a bulk modulus of 182 GPa. Each 1% of volume changes a by 0.38%, b by 0.47% and c by 0.15%. The integral of the spin density's size, which is 0.49 μB per atom, changes by −14.39% when squeezed and by +16.45% when stretched, so d ln m/d ln V is 7.71."]}, "run_times": {"this_property": ["r²SCAN relaxation in a fixed cell, 8 runs (16 atoms, 420 k-points, spin-polarised): from 53 s (2 steps) to 2.4 min (4 steps) on 16 vCPUs (AMD EPYC), summing to 12 min."]}}